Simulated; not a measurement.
{"series": "Ru(CH3NC(CH3)NCH2)(Me-amd)(CO)2* (Me-amd is N,N'-dimethylacetamidinate, C4H9N2), on the clean faces of conductors", "what_changes": "the face", "about": "These values are gathered from the members' own records, and the series may have further members that aren't given here. A pair of members is compared in the methods that have both. The methods disagree on it if two put it in opposite orders, each by more than any stated margin, and it's otherwise too close to tell if one is within that margin. Signs are counted likewise. A percentage is null where the mean size is within the margin. Agreement between methods doesn't show that they're right.", "quantities": [{"quantity": "the energy of Ru(solid) + 10 CH4(g) + 4 NH3(g) + 2 H2O(g) → Ru(CH3NC(CH3)NCH2)(Me-amd)(CO)2* + 19.5 H2(g), in eV", "methods_and_checks": ["Plane-wave PAW DFT. rev-vdW-DF2 made the structures and vibrations, from starts that learned potentials proposed, and r²SCAN+rVV10, optB88-vdW and RPBE are single points on those structures. optB88-vdW is close kin to rev-vdW-DF2, so their agreement shows little, and RPBE has no dispersion, so it binds large fragments too weakly. A star marks what is adsorbed. Each fragment is alone in its cell on a clean face, where a film that grows is crowded and rough. Energies are electronic, with no zero-point energy unless they say so. Against 9 binding energies of H, O and small molecules on Ru, Rh and Ir, derived from measurements, the mean absolute error was 0.33 eV (29% of the mean size) in rev-vdW-DF2, 0.49 (43%) in r²SCAN+rVV10, 0.33 (29%) in optB88-vdW and 0.29 (25%) in RPBE. In rev-vdW-DF2, all of them were too strong. RPBE's error is mostly that of NH₃ and two alkanes, which it binds too weakly or not at all. In rev-vdW-DF2, 7 differences between them of over 0.2 eV (0.61 on average) were 25% off, and 100% had the right sign. So rev-vdW-DF2 missed our pass mark (0.2 eV and 25%, with differences under 50% off and 85% right in sign). Trends between faces are barely tested. No measured case had a halogen, a precursor or a large ligand, or was on Mo or a compound. In all 26 whole reactions that were checked against tabulated enthalpies (of metal halides, carbonyls and RuO₄), all four methods put the way from the gaseous precursor to the film too far uphill, by a mean 1.6 to 1.9 eV a molecule (47% to 57% of the mean size). Their spread doesn't show this error, and how it's shared among the steps is unknown."], "members": [{"member": "CsCl-type RuSi(110)", "note": "In DFT 1 of its 4 starts didn't stay whole, and the lowest of those became Ru(CH3NC(CH3)NCH2)(Me-amd)(CO)* + CO*, so this minimum may be a high and short-lived one, whose energy is no guide to how strongly the face binds it.", "rev-vdW-DF2": 10.63, "r²SCAN+rVV10": 12.19, "optB88-vdW": 10.13, "RPBE": 15.98}, {"member": "Ru(0001)", "note": "In DFT 1 of its 5 starts didn't stay whole, and the lowest of those became Ru(CH3NC(CH3)NCH2)(Me-amd)(CO)* + CO*, so this minimum may be a high and short-lived one, whose energy is no guide to how strongly the face binds it.", "rev-vdW-DF2": 8.56, "r²SCAN+rVV10": 9.64, "optB88-vdW": 8.22, "RPBE": 14.52}, {"member": "Ru(10-11)", "rev-vdW-DF2": 7.84, "r²SCAN+rVV10": 8.85, "optB88-vdW": 7.66, "RPBE": 14.23}, {"member": "Ru(10-15)", "note": "In DFT 1 of its 4 starts didn't stay whole, and the lowest of those became Ru(CH3NC(CH3)NCH2)(CO)2* + Me-amd*, so this minimum may be a high and short-lived one, whose energy is no guide to how strongly the face binds it.", "rev-vdW-DF2": 7.83, "r²SCAN+rVV10": 8.9, "optB88-vdW": 7.5, "RPBE": 13.74}, {"member": "RuAl(100)", "note": "In DFT 2 of its 4 starts didn't stay whole, and the lowest of those became Ru(CH3NC(CH3)NCH2)(CO)2* + Me-amd*, so this minimum may be a high and short-lived one, whose energy is no guide to how strongly the face binds it.", "rev-vdW-DF2": 9.26, "r²SCAN+rVV10": 11.05, "optB88-vdW": 8.53, "RPBE": 13.79}, {"member": "RuAl(110)", "rev-vdW-DF2": 8.74, "r²SCAN+rVV10": 9.86, "optB88-vdW": 8.52, "RPBE": 14.23}], "agreement": {"margin": 0.05, "all methods but RPBE": {"on_each_member's_sign": {"agree": 6, "disagree": 0}, "on_each_pair's_order": {"agree": 13, "disagree": 0, "too_close_to_tell": 2}}, "all methods": {"on_each_member's_sign": {"agree": 6, "disagree": 0}, "on_each_pair's_order": {"agree": 8, "disagree": 4, "too_close_to_tell": 3}}, "r²SCAN+rVV10 against rev-vdW-DF2": {"on_each_member's_sign": {"agree": 6, "disagree": 0}, "on_each_pair's_order": {"agree": 14, "disagree": 0, "too_close_to_tell": 1}, "mean_difference": 1.27, "mean_absolute_difference_as_percent_of_the_mean_size": 14.4, "mean_absolute_difference_in_changes_between_members_as_percent_of_their_mean_size": 29.3}, "optB88-vdW against rev-vdW-DF2": {"on_each_member's_sign": {"agree": 6, "disagree": 0}, "on_each_pair's_order": {"agree": 13, "disagree": 0, "too_close_to_tell": 2}, "mean_difference": -0.383, "mean_absolute_difference_as_percent_of_the_mean_size": 4.4, "mean_absolute_difference_in_changes_between_members_as_percent_of_their_mean_size": 19.5}, "RPBE against rev-vdW-DF2": {"on_each_member's_sign": {"agree": 6, "disagree": 0}, "on_each_pair's_order": {"agree": 8, "disagree": 4, "too_close_to_tell": 3}, "mean_difference": 5.6, "mean_absolute_difference_as_percent_of_the_mean_size": 63.6, "mean_absolute_difference_in_changes_between_members_as_percent_of_their_mean_size": 62.6}}}]}